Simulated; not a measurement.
{"step": "SiH4* → SiH3* + H*", "covered_by": "F*, 14 in the cell, or 14.4 a nm²", "face": "CsCl-type RuSi(110)", "about": "Part of a network of reactions for the thermal atomic layer deposition of RuSi on itself. The slab was cut from the crystal at rev-vdW-DF2's lattice (a = 2.931 Å), and is 6.3 Å thick, with its lowest 50% of atoms held and Ru and Si outermost. In rev-vdW-DF2 it had the lowest surface energy of 8 endings of 5 low-index faces that aren't polar, each in its smallest cell, at chemical potentials midway between those of the film's equilibria with its two neighbouring solids. In rev-vdW-DF2's tests of this slab with Cl, CO and an adatom, a finer k-mesh than the energies' moved an energy of adsorption by up to 0.03 eV (1.5%), a wider cell (where the site was the same) by 0.02 eV (1.1%), and more held layers by 0.04 eV (2.2%), where the percentages are of those energies' mean size. The film is taken to be this form of the crystal, though it may grow in another, or be amorphous.", "method": "Plane-wave PAW DFT in our DFT code. rev-vdW-DF2 made the structures and vibrations, from starts that learned potentials proposed, and r²SCAN+rVV10, optB88-vdW and RPBE are single points on those structures. optB88-vdW is close kin to rev-vdW-DF2, so their agreement shows little. RPBE has no dispersion, so it binds large fragments too weakly, to the slab and to each other. A star marks what is adsorbed. Energies are electronic, with no zero-point energy unless they say so. PET-MAD ran with D3 dispersion. The slab is Ru32Si32, with its lowest 32 atoms held, in a cell of 0.97 nm² by 25 Å, with a dipole correction. Its k-mesh is 2×2 shifted for structures and 3×3 for energies, which are extrapolated from a Gaussian smearing of 0.2 eV. Each energy had a search for lower electronic states. rev-vdW-DF2's also tested for a magnet, and the other methods have spin only where it found one. In a bond or a structure the slab's atoms are marked (s) and the layer's (l), and z is from the slab's highest atom under the layer alone. Atoms count as bonded within 1.22 times the sum of their covalent radii plus 0.1 Å, and hollows of different stacking aren't told apart. Wavenumbers are with the slab held still, so by the reduced mass the stretch of a bond to one of its atoms is too low, by up to about half where that atom is much the lighter. The layer is held still too, so the stretch of a heavy atom's bond to one of its light atoms can be several times too low. The layer's copies are spectators, and whatever the equation names is added to them. Every structure has that same count, which stay whole on the slab but are arranged anew, and its energy is taken against the layer alone, as its own search arranged it, which needn't be the lowest way. What is added can squeeze the spectators into the rest of a small cell, which can cost more than on a wide face at this coverage. Only a metal atom that is added, bare or in a complex, may bond to spectators, and not if one of its ligands is their like. Any other bond to one counts as another species, and so as another step. Whether such a layer would form, or last at a process's temperature, isn't tested here. Each reactant and product is at its lowest found, in a cell of its own with the whole layer. But SiH4* was sought by landing the free molecule, so a lower form may lie behind a barrier. A path may pass through such a form, and the values still count from the given one.", "the_layer_alone_in_rev-vdW-DF2": {"copies_by_their_bonds": {"F to 1 Si": 8, "F to 1 Ru and 1 Si": 6}, "it_rebuilds_the_face": "It moves atoms of the slab by up to about 1.8 Å."}, "search": "The learned potential PET-MAD began 18 scans and 40 guesses with the bonds half made, tried tops in 80 further arrangements of the spectators, and refined the lowest.", "known_errors": ["Against 15 barriers of small molecules on Ru, Rh, Ir and NiAl, derived from measurements (three are those of functionals that match molecular beams, one of them RPBE), the mean absolute error was 0.41 eV (46% of the mean size) in rev-vdW-DF2, 0.50 (55%) in r²SCAN+rVV10, 0.35 (39%) in optB88-vdW and 0.16 (18%) in RPBE. On average rev-vdW-DF2 put the 7 from the gas 0.56 eV (77%) too low, the 5 splittings on the surface 0.29 eV (31%) too low and the 3 recombinations 0.28 eV (22%) too high. In rev-vdW-DF2, 29 differences between them of over 0.2 eV (0.87 on average) were 58% off, and 86% had the right sign. So rev-vdW-DF2 missed our pass mark (0.2 eV and 25%, with differences under 50% off and 85% right in sign). RPBE met it. Trends between faces are barely tested. No measured case had a halogen, a precursor or a large ligand, or was on Mo or a silicide.", "That check is of clean faces. Among spectators only two values were checked, water's binding among O on Ru and CO's barrier to burning among O on Rh (with 0.44 of a layer, against the measured 0.5), and the mean absolute error was 0.18 eV (20% of the mean size) in rev-vdW-DF2, 0.33 (37%) in r²SCAN+rVV10, 0.18 (21%) in optB88-vdW and 0.27 (30%) in RPBE. These are too few for a pass.", "A lower arrangement may exist. A fragment that is no step's reactant has seldom had such a start.", "Of 161 random states and tops on covered faces, a search twice as long from another seed found one lower by over 0.1 eV for 29 (18%), by 1.12 eV at most, and only a higher one for 25. It found one for 1 of the 2 that had none.", "In 14 random cases with no spin in the narrower cells, VASP's r²SCAN+rVV10 gave the saddles' heights over their two ends within 0.008 eV of this program's on average (1.0% of their mean size), and 0.04 eV at worst."], "outcome": "Its barrier is unknown, which doesn't show that the step is slow. At the top that was found, a spectator had reacted or been pushed off, or an atom of the slab had left its site. That may mean that the layer leaves it no room or reacts with it, or only that the search failed.", "notes": ["SiH4* is bound differently on the clean face (Si to 2 Ru; H to 1 Ru (×2)), so the two faces' values are of unlike states."], "doubts": ["Some of these results are doubtful; see the notes after them."], "notes_on_the_results": {"doubts": ["SiH4*, with the layer, moves an atom of the slab by about 1.76 Å, so it doesn't simply lie on the face as that was cut.", "In rev-vdW-DF2 6 of 7 starts of SiH4* didn't stay as they were. The lowest of those became SiH3* + H*, 3.48 eV below the given state, which may be short-lived.", "On PET-MAD 25 of 112 starts of SiH4* broke up, so it may split where it reaches the slab, as most of those starts put it in a ready hole in the layer. Its state is only the lowest that stayed whole.", "In rev-vdW-DF2 1 of 2 starts of SiH4* on the clean face didn't stay as they were. The lowest of those became SiH3* + H*, 0.78 eV above the given state, which may be short-lived.", "On PET-MAD 7 of 32 starts of SiH4* on the clean face broke up, so it may split as it lands. Its state is only the lowest that stayed whole.", "H*, with the layer, moves an atom of the slab by about 2.35 Å, so it doesn't simply lie on the face as that was cut.", "In rev-vdW-DF2 2 of 4 starts of H* didn't stay as they were. The lowest of those moved an atom of the surface by 2.7 Å, 0.39 eV below the given state, which may be short-lived."]}, "run_times": ["a search for a fragment's layers with the learned potential PET-MAD (84 atoms): 1,757 s on 16 vCPUs (AMD EPYC).", "anneals by molecular dynamics, and relaxations with a learned potential, and not DFT (78 atoms): 114 s on one shared H100.", "relaxations with a learned potential, and not DFT (78 atoms): 2 s on one shared H100.", "rev-vdW-DF2 relaxation of a slab in our DFT code, 4 runs (78 atoms): 73 to 184 s each on 16 vCPUs (AMD EPYC, Intel Xeon).", "rev-vdW-DF2 single point on a slab in our DFT code, with a search for lower electronic states, 3 runs (78 to 83 atoms): 32 to 449 s each on 16 vCPUs (AMD EPYC, Intel Xeon).", "a search for a fragment's poses with the learned potential PET-MAD (69 atoms): 266 s on 16 vCPUs (AMD EPYC).", "a search for a step's saddles with the learned potential PET-MAD, 2 runs (69 to 83 atoms): 544 to 1,475 s each on 16 vCPUs (AMD EPYC, Intel Xeon).", "a search for a fragment's poses among spectators with the learned potential PET-MAD (83 atoms): 1,571 s on 16 vCPUs (Intel Xeon).", "rev-vdW-DF2 search for a saddle and its ends in our DFT code, with the learned potential PET-MAD choosing the steps (83 atoms): 1,212 s on 16 vCPUs (AMD EPYC).", "r²SCAN+rVV10 single point on a slab in our DFT code, with a search for lower electronic states, 2 runs (78 to 83 atoms): 95 to 143 s each on 16 vCPUs (AMD EPYC).", "optB88-vdW single point on a slab in our DFT code, with a search for lower electronic states, 2 runs (78 to 83 atoms): 39 to 43 s each on 16 vCPUs (AMD EPYC).", "RPBE single point on a slab in our DFT code, with a search for lower electronic states, 2 runs (78 to 83 atoms): 23 to 24 s each on 16 vCPUs (AMD EPYC).", "rev-vdW-DF2 force constants of an adsorbate by finite differences in our DFT code (83 atoms): 249 s on 16 vCPUs (AMD EPYC)."]}